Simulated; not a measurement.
{"what": "The least recoil energy that knocks AlF₂ off a surface, as in sputtering and in the ion step of plasma atomic layer etching", "surface": "a rearranged form of amorphous Al₂O₃ with F, then modified (O replaced by 2 F: 1 in the cell, or 0.9 per nm²)", "kick": "It's given to the group AlF₂, led by its Al, along the outward normal. All its atoms get the same velocity, whereas a real collision usually hits one. Of a recoil of the Al alone, only 42% would be the motion of the group as a whole, so its threshold could be quite different.", "series": "Other records change the material, its ending, the modifier, its coverage, the kicked atoms or the angle.", "method": "Born–Oppenheimer molecular dynamics in plane-wave PAW DFT, with r²SCAN in VASP, a cutoff of 400 eV and no dipole correction. It has Γ alone, Gaussian smearing of 0.08 eV, whose free energy it follows, and the PAW files Al, F, H and O.", "search": "The kicked atoms are given one common velocity, and the rest start still, at 0 K. Velocity Verlet moves them on VASP's forces, with no thermostat and a time step that keeps each move under about 0.1 Å. As bonds stretch, the electrons are solved again from spin-polarised starts, and a lower state is taken. A trial near the threshold then goes back to about where that state became the lower. The energy that it still gains is added to the outward motion of the kicked atoms and their ligands. A trial ends once the leading atom has turned back, or has come clear, with whatever it carries, by 2.5 Å more than the covalent radii's sum and at least 4 Å, or by 0.8 Å less once it's over the whole slab and pulled by under 0.2 eV/Å. One that does neither in 1.6 ps or 700 steps, or that nears the slab's next image, counts as not leaving. One that is clear counts as leaving if it has energy to spare. That is its kinetic energy along the normal, less the binding that remains and the numerical drift of the total energy, of which a hot molecule, or one with atoms that weren't kicked, is charged only its rise's share. The binding comes from the slab and the fragment calculated apart, each neutral and as it stands. Kicks are tried until one that takes it off and one that doesn't lie within 6%. That assumes that a stronger kick never does less, which can fail where the atom runs into others or can take them with it. Where that seemed likely, a weaker kick was tried too.", "limits": "This is one site and one direction, and counts only the first flight. What leaves is taken to be neutral, and the electrons stay in their lowest state that was found. Their total spin is free to change, which a real flight may be too quick for, and would then cost more. There are no vibrations, which would spread the threshold, and no spin–orbit coupling, which would lower it for a heavy open-shell atom. It isn't the ion energy at which sputtering begins, since an ion passes on only part of its energy, and that has to be turned outwards.", "check_against_measurements": "Three thresholds in r²SCAN were checked against electron-beam damage. A threshold's largest part is the energy to free an atom, which was checked by 24 elements' cohesive energies, without zero-point or spin–orbit terms. In r²SCAN those are a mean of 0.36 eV (6%) off, and the differences between elements 0.51 eV (25%), of which 94% have the right sign. The three thresholds meet the marks that were set beforehand, and those differences miss theirs, of 20%. Neither check has a surface of this sort, so it's unchecked.", "slab": "Al₃₆F₁₀H₆O₅₂, over 111 Å². The slab was cut from a glass that the learned potential PET-MAD-S 1.6 quenched from the melt, and that r²SCAN+rVV10 relaxed to zero stress. Its lower part is held, and carries three split water molecules. That potential placed the water, and annealed the slab, and r²SCAN+rVV10 then chose among several forms. The top's F atoms took the places of the hydroxyls from four split water molecules. This is one patch of 1.1 nm² of one glass, whose sites differ from each other and from other patches'. All that, and any count in its name, describes the surface as it was first made. A further search with nothing added, on learned potentials and then in DFT, found a rearranged form, which is the start here. Its energy against the first, in eV a cell, is -1.16 in r²SCAN+rVV10, -1.45 in RPBE and -1.20 in rev-vdW-DF2. Back bonds broken: 5 Al–O and 3 Al–F. New ones: 3 Al–F and 3 Al–O. Some F has gone into the slab, down to 3.6 Å under its top cation. A real surface needn't have this form. The modified layer is the lowest, in r²SCAN+rVV10 in our DFT code, of those that learned potentials proposed after 4,885 trial structures. A plasma leaves a layer that is less ordered, and often thicker. Its lattice is r²SCAN+rVV10's, from our DFT code. Its free atoms were relaxed in r²SCAN in VASP, to a largest force of 0.03 eV/Å.", "threshold_in_r²SCAN": {"eV": 15.2, "between_eV": [14.82, 15.64], "found": "as the middle of those two kicks, to within 2.7%", "the_Al_leaves_just_above_it_as": "AlF₂", "ratio_to_the_frozen_removal_energy": 1.97}, "the_kicked_atoms": {"about": "In r²SCAN, before the kick. Bonds are judged by distance, up to 1.25 times the covalent radii's sum, but none is counted between a compound's cations, and only one for an H on a non-metal. Bader's charges scatter by about 0.1 e between like atoms.", "kicked_mass_Da": 65.0, "depth_of_the_Al_under_the_highest_atom_Å": 1.32, "bonds_to_the_rest_Å": {"Al–O": [1.81, 1.81]}, "bonds_within_the_group_Å": {"Al–F": [1.65, 1.66]}, "Bader_charges_e": {"the_kicked_Al": 2.49, "the_whole_group": 0.79, "mean_of_the_atoms_that_hold_it": {"O": -1.65}}, "the_slab's_gap_on_these_k_points_eV": 4.77}, "frozen_removal_energy": {"about": "The energy to take the kicked atoms far away with every atom frozen, theirs and the slab's, as single points on the r²SCAN structure. The slab and the free atoms are each neutral, and each the lowest that a few starting spins led to. The other methods start from r²SCAN's electronic states, and only rVV10 has long-range dispersion. Nothing relaxes, so it's more than a desorption energy.", "eV": {"r²SCAN": 7.73, "r²SCAN+rVV10": 7.94, "PBEsol": 7.31, "RPBE": 6.4, "HSE06": 7.78}, "the_methods": "agree that it costs energy", "spread_eV": 1.54, "spread_%_of_r²SCAN's": 19.9, "moments_in_r²SCAN_μB": {"free AlF₂": 1, "the slab that is left": 1.0}}, "trials_in_r²SCAN": [{"kick_eV": 11.12, "outcome": "the Al turned back", "after_fs": 167, "steps_calculated": 73, "highest_rise_of_the_group's_centre_Å": 3.42, "drift_of_the_total_energy_%_of_the_kick": 1.5}, {"kick_eV": 13.9, "outcome": "the Al turned back", "after_fs": 178, "steps_calculated": 84, "highest_rise_of_the_group's_centre_Å": 3.9, "drift_of_the_total_energy_%_of_the_kick": 1.4}, {"kick_eV": 14.82, "outcome": "the Al turned back", "after_fs": 148, "steps_calculated": 74, "highest_rise_of_the_group's_centre_Å": 4.13, "drift_of_the_total_energy_%_of_the_kick": 1.5}, {"kick_eV": 15.64, "outcome": "AlF₂ leaves", "after_fs": 140, "steps_calculated": 74, "highest_rise_of_the_group's_centre_Å": 4.85, "kinetic_energy_along_the_normal_eV": 0.47, "binding_that_remains_eV": 0.29, "spare_eV": 0.13, "gained_by_changes_of_spin_state_eV": 0.02, "drift_of_the_total_energy_%_of_the_kick": 0.4}, {"kick_eV": 17.38, "outcome": "AlF₂ leaves", "after_fs": 96, "steps_calculated": 63, "highest_rise_of_the_group's_centre_Å": 4.81, "kinetic_energy_along_the_normal_eV": 3.9, "binding_that_remains_eV": 0.46, "spare_eV": 3.43, "gained_by_changes_of_spin_state_eV": 0.03, "drift_of_the_total_energy_%_of_the_kick": 0.1}], "the_slowest_flight_that_left": {"about": "In r²SCAN, after the kick of 15.64 eV. The rise, the kinetic energy and the pull are along the normal, for the centre of mass of the kicked atoms with any ligands that hung on them, less any that have broken away. Their moment is that within the PAW spheres, which hold only part of it.", "columns": ["fs", "rise_Å", "kinetic_energy_eV", "the_cell's_potential_energy_eV", "pull_back_eV_per_Å", "moment_μB"], "rows": [[7.93, 0.53, 14.54, 1.06, 3.2, 0.0], [16.0, 1.05, 12.73, 2.51, 3.68, 0.0], [24.36, 1.54, 10.98, 3.71, 3.39, 0.0], [33.17, 2.03, 9.33, 4.76, 3.4, 0.0], [42.67, 2.5, 7.68, 6.08, 3.51, 0.0], [55.31, 3.06, 5.55, 7.92, 3.98, 0.0], [67.79, 3.52, 3.69, 9.16, 4.09, 0.0], [86.89, 4.05, 1.73, 9.82, 3.3, 0.0], [113.53, 4.52, 0.66, 10.48, 1.18, 0.15]], "hardest_pull_eV_per_Å": 4.13, "at_a_rise_of_Å": 3.3, "as_AlF₂_comes_clear": {"angle_from_the_normal_deg": 64, "kinetic_energy_of_its_sideways_motion_eV": 1.97, "kinetic_energy_of_its_rotation_and_vibration_eV": 0.31, "kinetic_energy_of_the_slab_eV": 1.99, "largest_move_of_an_atom_of_the_slab_Å": 1.37}}, "tests_of_the_method": {"The frozen removal energy in r²SCAN on a shifted 2×2 mesh": {"eV": 7.73, "difference_eV": 0.0, "difference_%": 0.0}}, "structure": {"about": "In Å, with atoms counted from 0.", "cell": [[10.363, 0.0, 0.0], [-0.074, 10.699, 0.0], [0.0, 0.0, 25.6]], "symbols": ["Al", "Al", "O", "O", "O", "Al", "O", "Al", "O", "O", "O", "Al", "O", "O", "O", "Al", "O", "Al", "Al", "Al", "Al", "O", "O", "O", "O", "Al", "O", "O", "O", "Al", "O", "Al", "O", "Al", "Al", "O", "O", "O", "O", "Al", "O", "O", "Al", "O", "H", "H", "O", "H", "H", "O", "H", "H", "Al", "Al", "O", "O", "O", "O", "O", "Al", "O", "Al", "Al", "O", "O", "Al", "O", "Al", "O", "Al", "Al", "O", "Al", "O", "Al", "O", "O", "Al", "Al", "O", "Al", "O", "O", "Al", "O", "Al", "Al", "O", "O", "Al", "Al", "O", "O", "F", "F", "F", "F", "F", "F", "F", "F", "O", "F", "F"], "positions": [[1.776, 5.05, 4.104], [1.059, 2.227, 4.485], [7.309, 9.059, 3.923], [9.895, 2.857, 3.856], [2.843, 6.349, 4.106], [8.641, 10.293, 4.097], [2.407, 3.369, 4.13], [9.449, 4.684, 4.081], [7.394, 1.112, 4.008], [9.609, 8.793, 4.656], [0.419, 4.942, 5.326], [3.141, 7.388, 5.432], [5.21, 2.731, 4.013], [3.776, 9.044, 5.201], [1.708, 0.529, 4.281], [8.071, 7.672, 4.858], [9.387, 0.712, 5.424], [8.473, 2.212, 4.85], [3.864, 3.176, 5.336], [5.698, 9.097, 4.78], [2.936, 10.63, 5.5], [1.593, 7.613, 6.329], [4.031, 1.361, 5.509], [7.882, 4.029, 4.639], [8.667, 6.339, 3.703], [10.305, 8.272, 6.16], [9.011, 7.104, 6.36], [6.329, 7.542, 5.528], [4.096, 6.629, 6.674], [0.954, 4.024, 6.782], [0.801, 2.328, 6.245], [0.226, 0.58, 6.739], [2.728, 4.054, 6.619], [5.694, 1.061, 4.626], [6.879, 4.149, 6.114], [1.936, 10.629, 6.955], [9.971, 9.604, 7.252], [5.972, 10.427, 5.972], [5.134, 4.168, 6.174], [5.875, 6.843, 7.183], [7.274, 5.504, 7.122], [7.605, 2.534, 6.503], [4.009, 4.947, 7.604], [0.467, 5.129, 2.828], [0.559, 4.656, 2.0], [9.216, 6.821, 3.071], [5.081, 10.394, 3.52], [5.632, 10.403, 2.731], [5.85, 3.325, 3.611], [9.748, 10.666, 2.761], [9.607, 0.713, 2.198], [1.074, 0.032, 3.696], [8.886, 5.947, 7.685], [1.928, 7.203, 8.028], [10.104, 4.639, 7.902], [5.205, 5.772, 8.668], [2.469, 5.629, 8.564], [9.884, 1.314, 8.247], [0.25, 7.442, 8.681], [5.964, 10.166, 7.722], [2.421, 1.411, 9.372], [9.757, 4.352, 9.731], [2.586, 10.357, 8.686], [8.648, 5.86, 9.503], [2.701, 8.506, 8.884], [10.024, 9.164, 8.913], [6.338, 8.399, 8.238], [8.171, 1.769, 8.004], [0.606, 5.513, 10.542], [5.83, 2.852, 11.824], [0.635, 1.281, 9.654], [4.449, 10.537, 8.646], [5.096, 5.844, 10.417], [0.863, 10.229, 9.567], [3.635, 2.567, 9.844], [3.344, 4.037, 10.683], [8.803, 8.517, 9.995], [7.018, 8.442, 9.953], [2.795, 8.292, 10.662], [7.229, 0.446, 8.47], [8.914, 2.532, 12.111], [3.495, 6.66, 10.887], [6.504, 6.936, 10.759], [2.326, 5.358, 10.323], [6.141, 4.511, 11.153], [4.88, -0.043, 10.433], [6.995, 10.744, 12.284], [4.9, 1.73, 10.753], [6.369, 9.878, 10.817], [9.953, 7.015, 10.416], [7.67, 5.504, 11.051], [8.824, 4.073, 11.298], [7.312, 1.818, 11.983], [8.89, 6.626, 11.852], [1.087, 7.966, 11.153], [9.604, 2.566, 13.6], [4.366, 3.245, 8.432], [5.155, 3.117, 13.306], [8.451, 10.126, 12.761], [8.294, 3.156, 9.074], [10.997, 3.088, 9.797], [3.459, 9.795, 11.053], [9.927, 1.423, 11.114], [5.614, 10.709, 13.208]], "held_atoms": [0, 1, 2, 3, 4, 5, 6, 7, 8, 9, 10, 11, 12, 13, 14, 15, 16, 17, 18, 19, 20, 21, 22, 23, 24, 25, 26, 27, 28, 29, 30, 31, 32, 33, 34, 35, 36, 37, 38, 39, 40, 41, 42, 43, 44, 45, 46, 47, 48, 49, 50, 51], "kicked_atoms": [86, 98, 103], "direction_of_the_kick": [0, 0, 1], "moves_of_over_0.2_Å_by_the_end_of_the_trial_at_15.64_eV": {"O 60": [-0.03, -0.06, 0.25], "Al 61": [-0.09, -0.2, 0.18], "O 63": [-0.03, -0.21, 0.13], "O 68": [0.0, -0.23, 0.05], "Al 69": [-0.19, -0.04, 0.85], "Al 70": [-0.07, -0.15, 0.22], "Al 72": [-0.15, -0.3, 0.16], "O 73": [-0.14, -0.12, 0.09], "Al 74": [0.11, -0.08, 0.23], "O 75": [0.22, 0.1, -0.04], "O 76": [-0.07, -0.3, 0.01], "Al 77": [-0.1, -0.34, -0.05], "Al 80": [0.11, 0.1, 0.6], "O 82": [-0.05, -0.3, 0.02], "O 84": [-0.16, -0.1, 0.6], "Al 86": [0.16, 1.68, 4.93], "O 87": [-0.09, -0.1, 0.47], "O 88": [-0.18, -0.37, -0.27], "Al 89": [-0.11, -0.29, 0.06], "Al 90": [-0.12, -0.24, 0.34], "O 91": [0.08, -0.09, 0.23], "O 92": [-0.04, 0.86, 1.06], "F 93": [0.02, -0.28, 0.19], "F 95": [0.72, -0.21, 0.19], "F 96": [0.07, -0.23, 0.14], "F 97": [-0.79, -0.1, 0.47], "F 98": [0.22, 2.27, 5.08], "F 100": [-0.18, -0.27, 0.55], "F 102": [-0.36, -0.16, 0.57], "F 103": [0.26, 2.61, 4.5]}}, "run_times": ["r²SCAN relaxation in VASP (104 atoms): 619 s on 32 vCPUs (AMD EPYC).", "single point in VASP (r²SCAN), 6 runs (101 to 104 atoms): 44 to 1,211 s each on 32 vCPUs (AMD EPYC, Intel Xeon).", "single points of a free atom or molecule in VASP, in several spin states (r²SCAN), 3 runs (3 atoms): 36 to 63 s each on 16 vCPUs (AMD EPYC, Intel Xeon).", "a leg of a r²SCAN trajectory in VASP, 7 runs (104 atoms): 672 to 4,629 s each on 32 vCPUs (AMD EPYC, Intel Xeon).", "single points in VASP (r²SCAN, r²SCAN+rVV10, PBEsol, RPBE), 2 runs (101 to 104 atoms): 102 to 305 s each on 32 vCPUs (AMD EPYC).", "single points of a free atom or molecule in VASP, in several spin states (r²SCAN, r²SCAN+rVV10, PBEsol, RPBE) (3 atoms): 52 s on 16 vCPUs (AMD EPYC).", "r²SCAN single point in VASP, with Bader's charges by critic2 (104 atoms): 66 s on 32 vCPUs (AMD EPYC).", "single points in VASP (r²SCAN, HSE06), 2 runs (101 to 104 atoms): 308 to 1,152 s each on 32 vCPUs (AMD EPYC, Intel Xeon).", "single points of a free atom or molecule in VASP, in several spin states (r²SCAN, HSE06) (3 atoms): 76 s on 16 vCPUs (AMD EPYC)."]}